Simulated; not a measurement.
{"property": "formation energy and charge levels of a defect in a 2D semiconductor or insulator", "host": "monolayer MoSe₂ (2H)", "formula": "MoSe2", "defect": "Ca on a site of Se", "symbol": "Ca_Se", "series": ["Atoms on a site of Se, in monolayer MoSe₂, with what is put in changing", "Monolayers with Ca on the site of an anion, with the host changing"], "method": "Plane-wave PAW DFT in our DFT code, on a free-standing monolayer that repeats only in its plane, with no symmetry and no vibrations. r²SCAN+rVV10 made 89 rough relaxations in a cell of 48 sites at one k-point, from different sites, remade bonds, random moves and net spins, and from the lowest neutral shapes among 120 relaxations in a learned potential. The search had no starts from the learned potential PET-MAD. In 3,051 other cases its starts gave a neutral form over 0.1 eV (4% of a typical gap) below the other first starts' in 1.0%, and such a form of another defect in 2.4%. That test covered only neutral states. r²SCAN+rVV10 relaxed the lowest few at each charge in the main cell of 108 sites at Γ, and HSE06, which has no dispersion here, relaxed the lowest few of those, and each charge's shape at the next. r²SCAN+rVV10 also tried HSE06's lowest. rev-vdW-DF2 relaxed only r²SCAN+rVV10's lowest, or failing that HSE06's. Each of these three functionals has its own lattice, which is held. Forces were brought under 0.025 eV/Å. The charges from −2 to +2 were tried. The screened hybrid is a single point on HSE06's structure. It is r²SCAN with a share of exact exchange that follows the sheet's calculated screening, from 6% at short range to 100% at long range. Spin–orbit coupling is only in the values that name it, which are single points with any moment along the normal. Each listed charge's lowest state in the main cell was tested by our DFT code's search for lower electronic states. A charged cell is corrected to a lone defect by our own form of the dielectric-slab correction (after Komsa and others, Phys. Rev. X 4, 031044), with r²SCAN+rVV10's static polarisabilities and the far atoms' potentials.", "lab_check_and_known_error": "This kind missed its lab check for levels, sites and ionisation energies, and passed it for the type of doping. The levels were measured by tunnelling in Mo and W dichalcogenides on substrates, while these sheets are free, and are themselves uncertain by 0.1 to 0.35 eV. With spin–orbit shifts added, HSE06's one-electron levels missed 21 measured depths by 0.30 eV on average (14% of the gap, against a mark of 10%), mostly by being shallower, and ordered 87% of clearly different pairs rightly. Its charge transition levels missed 12 by 0.29 eV (15%), the screened hybrid's by 0.27 (14%), and both ordered only 55% rightly. HSE06 had the measured type of doping in 24 of 26 cases, and the site, shape or spin in 10 of 14, some of them measured on thicker crystals, and two hosts' ionisation energies missed by 3% on average. Before doubtful measurements were set aside those were 25 of 29, 10 of 15 and, for three hosts, 6%. No formation energy was checked against a measurement. In r²SCAN+rVV10, and mostly in Mo and W dichalcogenides, a cell about twice as large moved formation energies and levels by 0.02 eV on average (under 1% of the mean energy or gap), though a shallow carrier's can move by 0.2. In that functional VASP repeated 49 formation energies to 0.02 eV on average (0.7% of their mean size), and 99 levels to under 0.01 eV (0.3% of the gap). In 59 cases from across this kind, a search with three times the starts found an HSE06 state that was over 0.1 eV lower (4% of a typical gap) at 10 of 195 charges, by up to 0.85 eV, though at none in a Mo or W dichalcogenide.", "definitions": "A defect counts as named while its guests stay near their sites and no other atom leaves its own by most of a bond. Other defects of the same atoms, such as swaps, weren't searched in full. Charge transition levels are thermodynamic, between the lowest shapes and spins found at each charge, and include the weakly screened energy of charging a sheet in vacuum. Of the band gaps, only the screened hybrid's and G₀W₀'s have that energy too, so a level just beyond another method's edge (a negative depth) can be inside a free sheet's gap. The screened hybrid's depths can be a few tenths of an eV too large, as its gap is mostly wider than G₀W₀'s and lacks spin–orbit coupling. A substrate or a dielectric would narrow the gap, and make donors and acceptors shallower. A carrier spreads over the cell if its mean weight on the outer half of the atoms is over 60% of that on all. A charge that is only such a carrier isn't counted, and a method that doesn't hold a charge has no value for its levels. A defect that is positive at mid-gap acts as a donor, and one that is negative as an acceptor, while a neutral one may still be a deep trap. There two charges are given where a level lies within 0.1 eV, and a neutral defect's spread carrier counts as given up. The screening length is 2π times the in-plane polarisability. One-electron levels are Kohn–Sham eigenvalues above that method's valence band, aligned by the far atoms with no charge correction. They're among the ten bands on either side of the last filled one, less those that spread over the cell. Without spin or spin–orbit coupling each holds two electrons. HSE06's solid reservoirs have r²SCAN+rVV10's cells, which are scaled to its own minimum unless they hold layers, chains or molecules. In a limit that is rich in one of the host's elements, the monolayer sets the other's, and no further compound is considered. A method in which the monolayer is unstable against its elements has no such limits. Heights count from the bent sheet, and nearest atoms are in Å from the defect's middle, with z along the normal. Moments are Hirshfeld's. A small v is a vacancy.", "notes": ["In HSE06 the level to the charge -2 lies well inside the conduction band, and isn't listed."], "host_values": {"lattice_constants_Å": {"HSE06": [3.281], "r²SCAN+rVV10": [3.304], "rev-vdW-DF2": [3.304]}, "bonds_in_HSE06_Å": {"Mo–Se": [2.51]}, "band_gap_eV": {"HSE06": 1.98, "screened hybrid": 2.44, "r²SCAN+rVV10": 1.57, "rev-vdW-DF2": 1.49, "r²SCAN+rVV10 with spin–orbit coupling": 1.46, "G₀W₀ from r²SCAN, on HSE06's structure": 2.18}, "valence_band_from_the_vacuum_eV": {"HSE06": -5.72, "screened hybrid": -5.99, "r²SCAN+rVV10": -5.58, "rev-vdW-DF2": -5.53, "r²SCAN+rVV10 with spin–orbit coupling": -5.48}, "static_screening_length_in_r²SCAN+rVV10_Å": 49.5, "carriers_trapped_by_the_perfect_sheet": {"about": "In the same cells and methods, the sheet with no defect was searched for a pair of holes or of electrons that traps itself, from joined atoms and broken bonds, and in HSE06 for a single carrier, from a few distortions. A positive depth means that they are lower trapped than in the band, and a negative one that the state is metastable. No barrier to trapping was calculated, and none of this was checked against a measurement.", "states": [{"carriers": "an electron", "structure_in_HSE06": "No bond is made or broken. The largest moment is 0.53 μB, on Mo.", "transition": "(0/-1)", "below_the_conduction_band_eV": {"HSE06": -0.29, "screened hybrid": -0.07}}]}, "formation_energy_eV_per_formula_unit": {"HSE06": -2.31, "r²SCAN+rVV10": -2.05, "rev-vdW-DF2": -1.85}}, "formation_energy_when_neutral_eV": {"from fcc Ca and solid Se (P3_121)": {"HSE06": 1.11, "r²SCAN+rVV10": 1.03, "rev-vdW-DF2": 1.16}, "on the two limits": "They are lower bounds, since a guest's own compounds with the host's elements may form first, which can raise them by several eV.", "Mo-rich, with Ca from fcc Ca": {"HSE06": -0.04, "r²SCAN+rVV10": 0.0, "rev-vdW-DF2": 0.24}, "Se-rich, with Ca from fcc Ca": {"HSE06": 1.11, "r²SCAN+rVV10": 1.03, "rev-vdW-DF2": 1.16}}, "charge_with_the_Fermi_level_at_mid_gap": {"HSE06": "0", "screened hybrid": "0", "r²SCAN+rVV10": "0", "rev-vdW-DF2": "0"}, "charges_stable_within_the_gap": {"HSE06": [1, 0, -1], "screened hybrid": [1, 0, -1]}, "charge_transition_levels": [{"transition": "(+2/+1)", "from_the_vacuum_eV": {"HSE06": -6.13, "screened hybrid": -6.13, "r²SCAN+rVV10": -6.15, "rev-vdW-DF2": -6.08, "r²SCAN+rVV10 with spin–orbit coupling": -6.14}, "above_the_valence_band_eV": {"HSE06": -0.41, "screened hybrid": -0.15, "r²SCAN+rVV10": -0.57, "rev-vdW-DF2": -0.55, "r²SCAN+rVV10 with spin–orbit coupling": -0.66}, "below_the_conduction_band_eV": {"HSE06": 2.38, "screened hybrid": 2.58, "r²SCAN+rVV10": 2.14, "rev-vdW-DF2": 2.04, "r²SCAN+rVV10 with spin–orbit coupling": 2.12}}, {"transition": "(+1/0)", "from_the_vacuum_eV": {"HSE06": -5.24, "screened hybrid": -5.22, "r²SCAN+rVV10": -5.24, "rev-vdW-DF2": -5.17, "r²SCAN+rVV10 with spin–orbit coupling": -5.23}, "above_the_valence_band_eV": {"HSE06": 0.48, "screened hybrid": 0.76, "r²SCAN+rVV10": 0.34, "rev-vdW-DF2": 0.37, "r²SCAN+rVV10 with spin–orbit coupling": 0.25}, "below_the_conduction_band_eV": {"HSE06": 1.5, "screened hybrid": 1.67, "r²SCAN+rVV10": 1.23, "rev-vdW-DF2": 1.13, "r²SCAN+rVV10 with spin–orbit coupling": 1.21}}, {"transition": "(0/-1)", "from_the_vacuum_eV": {"HSE06": -3.93, "screened hybrid": -3.93, "r²SCAN+rVV10": -4.0, "rev-vdW-DF2": -4.13, "r²SCAN+rVV10 with spin–orbit coupling": -4.0}, "above_the_valence_band_eV": {"HSE06": 1.8, "screened hybrid": 2.05, "r²SCAN+rVV10": 1.58, "rev-vdW-DF2": 1.4, "r²SCAN+rVV10 with spin–orbit coupling": 1.48}, "below_the_conduction_band_eV": {"HSE06": 0.18, "screened hybrid": 0.38, "r²SCAN+rVV10": -0.01, "rev-vdW-DF2": 0.09, "r²SCAN+rVV10 with spin–orbit coupling": -0.02}}], "agreement_of_the_methods": "HSE06, r²SCAN+rVV10 and rev-vdW-DF2 agree on the sign of the formation energy from the elements, and span 0.13 eV, or 11% of the largest. HSE06, screened hybrid, r²SCAN+rVV10 and rev-vdW-DF2 agree on its charge at mid-gap. From the vacuum, the 4 functionals' (+2/+1) levels span 0.07 eV, or 4% of HSE06's gap. From the vacuum, the 4 functionals' (+1/0) levels span 0.07 eV, or 4% of HSE06's gap. From the vacuum, the 4 functionals' (0/-1) levels span 0.20 eV, or 10% of HSE06's gap.", "states": [{"charge": 2, "method": "HSE06", "net_spin_μB": 0, "structure": "One Ca lies 1.05 Å outwards from a site of Se, with 6 Se at 3.29 (×2), 3.31 (×2) and 3.33 (×2) Å and 3 Mo at 3.30 (×2) and 3.32 Å.", "Bader_charges_e": ["Ca +1.56"], "one_electron_levels_in_the_gap_eV": {"HSE06": ["1.01 (×2): empty, 66% on Mo, 27% on Se, 8% on Ca", "1.95: empty, 44% on Mo, 39% on Se, 17% on Ca"], "r²SCAN+rVV10 with spin–orbit coupling": ["0.47 (×2): empty", "0.52 (×2): empty"]}, "charge_correction_eV": 3.23, "nearest_atoms": ["Ca 0.00 0.00 2.60", "Mo -0.01 -1.82 -0.18", "Mo -1.57 0.88 -0.18", "Mo 1.55 0.88 -0.18", "Se 3.15 -0.03 1.57", "Se -1.58 2.71 1.57", "Se 1.58 -2.75 1.57", "Se 1.57 2.71 1.57", "Se -3.16 -0.03 1.57", "Se -1.59 -2.75 1.57", "Se -0.01 -0.02 -1.89"]}, {"charge": 1, "method": "HSE06", "net_spin_μB": 1, "structure": "One Ca lies 0.90 Å outwards and 0.22 Å sideways from a site of Se, with 6 Se at 3.10 (×2), 3.29, 3.33, 3.45 and 3.47 Å and 3 Mo at 3.17 (×2) and 3.29 Å.", "largest_moments_μB": ["Mo 0.59", "Mo 0.57", "Mo -0.24", "Mo -0.09", "Ca 0.07"], "Bader_charges_e": ["Ca +1.50"], "one_electron_levels_in_the_gap_eV": {"HSE06": ["0.15: up, filled, 66% on Mo, 29% on Se, 6% on Ca", "1.28: up, empty, 67% on Mo, 25% on Se, 8% on Ca", "1.33: down, empty, 66% on Mo, 25% on Se, 9% on Ca", "1.49: down, empty, 64% on Mo, 27% on Se, 9% on Ca"], "r²SCAN+rVV10 with spin–orbit coupling": ["0.16: filled", "0.76: empty", "0.82: empty", "0.95: empty"]}, "charge_correction_eV": 0.87, "nearest_atoms": ["Ca 0.00 0.00 2.45", "Mo -0.02 -2.00 -0.15", "Mo -1.65 0.66 -0.19", "Mo 1.61 0.67 -0.19", "Se 1.57 2.51 1.57", "Se -1.61 2.51 1.57", "Se 1.57 -2.94 1.58", "Se -1.61 -2.94 1.58", "Se -3.21 -0.24 1.58", "Se 3.17 -0.23 1.58", "Se -0.02 -0.20 -1.86"]}, {"charge": 0, "method": "HSE06", "net_spin_μB": 2, "structure": "One Ca lies 0.77 Å outwards from a site of Se, with 3 Mo at 3.13 Å and 6 Se at 3.25 (×3) and 3.27 (×3) Å.", "largest_moments_μB": ["Mo 0.66", "Mo 0.66", "Mo 0.66", "Ca 0.13", "Mo -0.11", "Mo -0.11", "Mo -0.11"], "Bader_charges_e": ["Ca +1.45"], "one_electron_levels_in_the_gap_eV": {"HSE06": ["0.34 (×2): up, filled, 66% on Mo, 28% on Se, 6% on Ca", "1.78 (×2): down, empty, 65% on Mo, 26% on Se, 9% on Ca"], "r²SCAN+rVV10 with spin–orbit coupling": ["0.37: filled", "0.41: filled", "1.26 (×2): empty"]}, "nearest_atoms": ["Ca 0.00 0.00 2.31", "Mo -1.63 0.93 -0.19", "Mo -0.02 -1.86 -0.19", "Mo 1.60 0.93 -0.20", "Se -3.19 -0.01 1.57", "Se -1.60 2.75 1.57", "Se 1.58 -2.74 1.57", "Se 1.57 2.75 1.57", "Se 3.16 -0.01 1.57", "Se -1.61 -2.74 1.57", "Se -0.01 0.00 -1.85"], "next_states_found": [{"higher_by_eV": {"HSE06": 0.17}, "net_spin_μB": 0, "structure": "One Ca lies 0.77 Å outwards from a site of Se, with 3 Mo at 3.12 (×2) and 3.14 Å and 6 Se at 3.26 (×3) and 3.27 (×3) Å. Its moments are opposed (a broken-symmetry state), so this isn't a true gap between multiplets."}, {"higher_by_eV": {"HSE06": 0.29}, "net_spin_μB": 0, "structure": "One Ca lies 0.79 Å outwards and 0.28 Å sideways from a site of Se, with 3 Mo at 3.05 and 3.18 (×2) Å and 6 Se at 3.06 (×2), 3.21 (×2) and 3.54 (×2) Å."}]}, {"charge": -1, "method": "HSE06", "net_spin_μB": 1, "structure": "One Ca lies 0.67 Å outwards and 0.09 Å sideways from a site of Se, with 3 Mo at 3.06 (×2) and 3.08 Å and 6 Se at 3.16 (×2), 3.27 (×2) and 3.30 (×2) Å.", "largest_moments_μB": ["Mo 0.75", "Mo 0.20", "Mo 0.16", "Mo -0.15", "Mo -0.13", "Ca 0.06"], "Bader_charges_e": ["Ca +1.40"], "one_electron_levels_in_the_gap_eV": {"HSE06": ["0.68: up, filled, 68% on Mo, 25% on Se, 7% on Ca", "0.84: up, filled, 68% on Mo, 24% on Se, 8% on Ca", "0.14: down, filled, 73% on Mo, 26% on Se", "1.07: down, filled, 67% on Mo, 25% on Se, 9% on Ca"], "r²SCAN+rVV10 with spin–orbit coupling": ["0.73: filled", "0.86: filled", "1.00: filled"]}, "charge_correction_eV": 0.61, "nearest_atoms": ["Ca 0.00 0.00 2.22", "Mo 0.01 -1.93 -0.18", "Mo 1.69 0.81 -0.20", "Mo -1.68 0.82 -0.20", "Se -1.59 2.65 1.56", "Se 1.61 2.64 1.56", "Se -1.60 -2.81 1.56", "Se 1.62 -2.81 1.57", "Se 3.22 -0.11 1.58", "Se -3.20 -0.10 1.57", "Se 0.01 -0.08 -1.83"]}], "lowest_neutral_shapes_of_the_search": [{"method": "r²SCAN+rVV10, roughly, in the small cell", "above_the_lowest_eV": 0.0, "net_spin_μB": 2, "structure": "One Ca lies 0.74 Å outwards from a site of Se, with 3 Mo at 3.12 Å and 6 Se at 3.28 (×5) and 3.29 Å."}, {"method": "r²SCAN+rVV10, roughly, in the small cell", "above_the_lowest_eV": 0.21, "net_spin_μB": 0, "structure": "One Ca lies 0.77 Å outwards and 0.28 Å sideways from a site of Se, with 3 Mo at 3.05 and 3.19 (×2) Å and 4 Se at 3.08 (×2) and 3.24 (×2) Å."}, {"method": "r²SCAN+rVV10, roughly, in the small cell", "above_the_lowest_eV": 1.67, "net_spin_μB": 0, "structure": "One Ca lies 0.35 Å outwards from a site of Se, with 7 Se at 2.87, 3.27 (×3), 3.29 (×2) and 3.31 Å and 3 Mo at 3.12 (×2) and 3.14 Å."}, {"method": "r²SCAN+rVV10, roughly, in the small cell", "above_the_lowest_eV": 2.3, "net_spin_μB": 0, "structure": "One Mo lies 0.09 Å along the normal and 1.25 Å sideways from a site of Mo, with 7 Se at 2.52 (×3), 2.54, 2.70, 2.73 and 2.84 Å, 2 Mo at 2.56 Å and 1 Ca at 3.69 Å. One Se lies 1.12 Å inwards and 0.50 Å sideways from a site of Se, with 3 Mo at 2.41 (×2) and 2.70 Å and 1 Ca at 2.77 Å. One Ca lies 0.57 Å outwards and 0.29 Å sideways from a site of Se, with 7 Se at 2.77, 3.08, 3.14, 3.32, 3.44 and 3.50 (×2) Å and 3 Mo at 3.17, 3.22 and 3.69 Å."}], "run_times": ["r²SCAN+rVV10 single point in our DFT code (48 atoms): 16 s on 4 vCPUs (AMD EPYC).", "r²SCAN+rVV10 rough relaxations of the search, up to eight in turn, in our DFT code, 22 runs (48 atoms): 57 to 2,528 s each on 4 vCPUs (AMD EPYC 9755).", "relaxations with a learned potential, and not DFT (48 atoms): 9 s on one shared H100.", "r²SCAN+rVV10 single point in our DFT code, 7 runs (108 atoms): 37 to 167 s each on 16 vCPUs (AMD EPYC, AMD EPYC 9755).", "r²SCAN+rVV10 relaxation in our DFT code, 9 runs (108 atoms): 149 to 865 s each on 16 vCPUs (AMD EPYC 9755).", "HSE06 single point in our DFT code (108 atoms): 18 s on one H200.", "HSE06 relaxation in our DFT code, 14 runs (108 atoms): 12 to 35 s each on one H100.", "HSE06 search for a lower electronic state in our DFT code, 5 runs (108 atoms): 42 to 61 s each on one H100.", "r²SCAN+rVV10 search for a lower electronic state in our DFT code, 6 runs (108 atoms): 617 to 2,507 s each on 16 vCPUs (AMD EPYC 9755).", "screened hybrid single point in our DFT code (108 atoms): 23 s on one H200.", "screened hybrid single point with a search for a lower electronic state in our DFT code, 5 runs (108 atoms): 43 to 120 s each on one H100.", "rev-vdW-DF2 single point in our DFT code (108 atoms): 30 s on 16 vCPUs (AMD EPYC).", "rev-vdW-DF2 relaxation with a search for a lower electronic state in our DFT code, 5 runs (108 atoms): 140 to 523 s each on 16 vCPUs (AMD EPYC 9755).", "r²SCAN+rVV10 spin–orbit single point in our DFT code (108 atoms): 14 s on one H200.", "r²SCAN+rVV10 spin–orbit single point with a search for a lower electronic state in our DFT code, 5 runs (108 atoms): 21 to 56 s each on one H100."]}